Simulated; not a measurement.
{"formula": "La2Au4Zn3In", "space_group": "P-4m2", "property": "Mössbauer parameters", "of": {"nucleus": "197Au"}, "method": {"name": "r²SCAN", "program": "dft", "known_error": "Those of linear gold(I) were 11 to 38% too small, and those of square-planar gold(III) up to 1.9 mm/s off, most of all where the measured one is near zero."}, "notes": ["Spin–orbit coupling is left out, which can move the gradients at and beside Au and In. In our tests it moved some heavy elements' by next to nothing, and Bi's in Bi₂Se₃ by over half.", "The line was fitted to shifts from −1.47 to +2.45 mm/s, so one outside that range may be further off."], "structure": {"cell": {"a": 4.504, "c": 10.624}, "sites": [["La", "2g", 0, 0.5, 0.2411], ["Au", "1a", 0, 0, 0], ["Au", "1b", 0.5, 0.5, 0], ["Au", "2g", 0, 0.5, 0.6435], ["Zn", "1c", 0.5, 0.5, 0.5], ["Zn", "2g", 0, 0.5, 0.8793], ["In", "1d", 0, 0, 0.5]], "relaxed_in": "r²SCAN", "starting_structure": "a calculated one from the Alexandria database"}, "values": {"sites": {"Au1": {"isomer_shift_mm_per_s": null, "quadrupole_splitting_mm_per_s": 0.75, "Vzz_1e21_V_per_m2": 7.12, "asymmetry": 0, "Vzz_axis": "along c"}, "Au2": {"isomer_shift_mm_per_s": null, "quadrupole_splitting_mm_per_s": 0.73, "Vzz_1e21_V_per_m2": 6.92, "asymmetry": 0, "Vzz_axis": "along c"}, "Au3": {"isomer_shift_mm_per_s": null, "quadrupole_splitting_mm_per_s": 0.74, "Vzz_1e21_V_per_m2": 6.42, "asymmetry": 0.73, "Vzz_axis": "at right angles to c"}}}, "ground_state": {"method": "r²SCAN", "program": "dft", "energy_above_hull_meV_per_atom": 20, "magnetic_order": "none"}, "notes_on_the_results": {"notes": ["The parameters are for atoms at rest. Velocities are for the γ ray of 77.3 keV. The splitting has the sign of eQVzz, for the ground level's tabulated quadrupole moment Q of +547 mb (Stone, IAEA, INDC(NDS)-0833, 2021). A site's number counts its element's sites in the structure's order.", "At Au1 the isomer shift comes out as +4.30 mm/s.", "At Au2 the isomer shift comes out as +4.28 mm/s.", "At Au3 the isomer shift comes out as +4.61 mm/s.", "By Löwdin's projections in the DFT code, Au1's d orbitals hold 9.72 electrons, and dxy + dx²−y² − (dxz + dyz)/2 − dz² is +0.02, with z along the axis of Vzz; Au2's d orbitals hold 9.73 electrons, and dxy + dx²−y² − (dxz + dyz)/2 − dz² is +0.02, with z along the axis of Vzz; Au3's d orbitals hold 9.65 electrons, and dxy + dx²−y² − (dxz + dyz)/2 − dz² is −0.01, with z along the axis of Vzz. These counts move charge from anions to cations, so they compare only between sites with like neighbours, and to about 0.03 electron. A positive imbalance makes Vzz more positive, but uneven p orbitals, which aren't counted, often outweigh it.", "The isomer shift is against a source in Pt, from the density at the nucleus by a straight line that is fitted to the measured shifts of 12 sites. It misses those by nearly a fifth of their range, so the shift isn't given as a value."]}, "run_times": {"this_property": ["r²SCAN single point with electric field gradients (10 atoms, 1,960 k-points): 2.2 min on 4 vCPUs (Intel Xeon).", "r²SCAN single point with electric field gradients on a coarser k-mesh as a check (10 atoms, 864 k-points): 42 s on 4 vCPUs (Intel Xeon).", "r²SCAN single point (10 atoms, 384 k-points): 55 s on 4 vCPUs (AMD EPYC).", "Together these used 15 vCPU-minutes."]}}